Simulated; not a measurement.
{"material": "amorphous Ni₆₃Ir₂₈P₉", "nominal_atomic_percent": {"Ir": 28.0, "Ni": 63.0, "P": 9.0}, "how_its_cells_were_made": "The learned potential PET-MAD-S 1.6 cooled 6 melts of about 100 atoms (starting temperature 1800 to 2200 K) at 20 to 24 K/ps, with its pressure corrected to DFT's, to 45% of their starting temperature, and then to 300 K in a few ps. VASP, in r²SCAN at one k-point, without spin, then relaxed each glass's atoms and volume at 0 K. So fast a quench leaves more disorder than a real glass has, and the composition may really crystallise or unmix.", "cell": "Number 4 of 6. One cell's values scatter about the glass's.", "atoms_in_the_cell": {"Ir": 29, "Ni": 65, "P": 9}, "structure": {"method": "A learned potential's quench, relaxed in r²SCAN by VASP.", "cubic_cell_side_angstrom": 10.71, "positions_angstrom": {"Ir": [[8.17, 7.28, 8.03], [2.7, 0.21, 0.85], [10.03, 4.04, 10.21], [1.73, 3.29, 9.49], [0.48, 6.72, 2.09], [9.49, 8.52, 1.24], [8.96, 2.62, 1.47], [4.01, 2.17, 8.03], [8.95, 5.58, 6.2], [6.4, 6.26, 9.71], [6.8, 4.02, 5.25], [3.46, 2.38, 5.46], [1.79, 7.47, 4.3], [4.25, 5.78, 8.33], [1.02, 6.2, 6.54], [9.0, 0.36, 9.9], [10.18, 9.7, 3.86], [6.11, 1.18, 9.16], [8.85, 2.92, 6.55], [7.23, 6.77, 1.68], [5.72, 0.95, 6.25], [2.6, 5.31, 2.7], [4.49, 3.29, 1.93], [7.69, 7.94, 5.48], [9.3, 5.11, 2.03], [5.71, 9.01, 1.55], [2.34, 9.09, 9.52], [1.87, 5.92, 9.08], [5.64, 7.84, 7.53]], "Ni": [[2.91, 7.81, 7.44], [4.18, 8.31, 5.44], [10.64, 5.69, 4.27], [0.54, 8.12, 7.96], [5.56, 10.3, 3.9], [1.05, 9.49, 5.97], [8.11, 0.83, 7.61], [2.15, 2.65, 1.28], [7.3, 1.15, 2.76], [1.36, 8.98, 1.98], [4.5, 7.81, 9.84], [3.63, 9.01, 3.12], [1.66, 4.21, 5.06], [1.29, 1.22, 4.72], [0.4, 10.09, 0.04], [5.43, 2.13, 3.94], [3.22, 0.94, 3.25], [8.36, 4.63, 8.53], [10.21, 2.08, 8.53], [8.08, 2.57, 9.58], [7.77, 9.42, 2.87], [9.06, 3.79, 4.13], [10.08, 0.67, 6.12], [6.59, 2.96, 7.56], [2.57, 4.14, 7.32], [7.62, 4.44, 0.3], [1.56, 1.73, 7.13], [4.04, 2.08, 10.5], [5.97, 7.8, 3.63], [10.24, 6.03, 8.54], [1.23, 4.89, 0.64], [5.55, 3.8, 9.49], [7.65, 5.84, 3.95], [5.66, 6.3, 5.42], [9.33, 0.19, 1.67], [6.58, 5.4, 7.37], [7.08, 0.03, 0.56], [6.95, 3.84, 2.63], [4.62, 6.73, 1.75], [4.82, 10.21, 10.26], [5.04, 0.74, 1.74], [9.11, 9.37, 7.07], [0.82, 0.75, 2.38], [4.41, 10.13, 7.9], [0.23, 4.0, 7.33], [0.21, 1.76, 0.18], [0.17, 10.48, 8.24], [8.92, 6.46, 10.47], [0.46, 7.5, 10.4], [9.15, 7.47, 3.43], [9.46, 8.78, 9.41], [7.35, 8.43, 10.49], [3.6, 4.77, 10.66], [0.45, 3.29, 2.96], [6.47, 2.33, 0.68], [6.99, 9.67, 8.59], [3.35, 10.55, 5.56], [7.98, 10.48, 5.1], [10.15, 7.76, 5.61], [2.12, 0.91, 9.33], [2.54, 6.95, 0.6], [3.33, 5.99, 5.88], [4.56, 4.48, 4.2], [9.52, 1.44, 3.81], [4.77, 4.12, 6.59]], "P": [[4.05, 6.7, 3.89], [5.99, 9.45, 5.88], [2.28, 10.32, 7.51], [5.66, 5.01, 0.94], [3.52, 8.8, 0.92], [1.83, 9.9, 3.93], [0.03, 2.83, 5.29], [7.46, 1.85, 4.84], [2.65, 3.09, 3.4]]}}, "density": {"method": "The volume that VASP's r²SCAN gave after the learned potential's quench.", "known_error": "Against 31 measured amorphous metals it was 3% high on average, and its root-mean-square error in a change was 9%.", "g_per_cm3": 13.1}, "resistivity": {"method": "Calculated by the Kubo–Greenwood formula, in r²SCAN without spin, by our plane-wave PAW DFT code, at 500 eV on a shifted 3×3×3 mesh. The formula's delta function is broadened to a half-width of 0.1 eV at 1/e of its height. The conductivity is averaged over the axes. The structure is VASP's relaxed one, with no thermal motion, so the temperature enters only by the Fermi function. Spin–orbit coupling, localisation beyond the cell, and a real sample's impurities, voids and surfaces are left out.", "known_error": "It narrowly missed our bar on 93 measured amorphous metals with under 40% of Mn, Fe and Co. It was about 10% low on average, and the root-mean-square error of the logarithm was 26% (32% among films), against 53% for one constant. By a split made afterwards, the 71 that are based on transition metals give 21% against 28%, with 83% of clearly different pairs in the right order, where our bar is 85%. All ten that measure over 300 µΩ cm came out at 0.4 to 0.7 of that. Only one of the 93 held nitrogen, and none was a boride or phosphide of an early transition metal.", "cautions": ["Some of these results are doubtful; see the notes after them."], "at_300_k_microohm_cm": 96.3, "at_other_broadenings_microohm_cm": {"0.05 eV": 99.6, "0.2 eV": 95.5, "0.4 eV": 96.5}, "notes_on_the_results": {"cautions": ["Among the 16 checked alloys that were calculated at under 100 µΩ cm, one constant did nearly as well as this method (27% against 24%), and so good a conductor can need a larger cell."]}}, "density_of_states": {"method": "Our sums over the same levels, in r²SCAN without spin, by our plane-wave PAW DFT code, each broadened by exp(−x²/s²) with s = 0.15 eV, and counting both spins.", "known_error": "It wasn't checked against measurements. A measured Sommerfeld coefficient is larger than the bare one, by the electrons' coupling to vibrations and spins.", "at_the_fermi_level_per_ev_and_atom": 1.3}, "run_times": ["r²SCAN ground state and Kubo–Greenwood sums in our DFT code (103 atoms): 228 s on 16 vCPUs (AMD EPYC)."]}